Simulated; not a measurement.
{"formula": "Nd3CuSnS7", "space_group": "P6_3", "property": "relaxed structure and formation energy", "method": {"name": "r²SCAN", "program": "our DFT code", "known_error": "On compounds of trivalent lanthanides with 4f in the core in our tests, it missed measured volumes by 1.5% and five formation enthalpies by 0.1 eV per atom on average. Its competing phases and elements may have used any of our builds. Put on one zero, their energies agreed within 0.13 meV per atom in nine of ten, but about one magnetic run in fifty ended in another state."}, "notes": ["A learned potential took the relaxation's first steps, and DFT finished it. No distortion of lower symmetry was looked for, except any that an order of spins or orbitals brings, so the crystal may be unstable against one.", "The values with spin–orbit coupling rest on a further run, with no atom moved. All the others leave it out.", "The hull is built from a list of measured and predicted phases of these elements, in the same method. Most of those were relaxed by a learned potential and then loosely by DFT, which in a few left the potential's cell as it was.", "A label such as S1 counts that element's sites, in the structure's order.", "Our list of phases has no other structure of this formula, so none was compared.", "Nd is calculated as trivalent, with its 4f electrons held in the core, so their moment and levels are left out. Its PAW file is pslibrary's, regenerated with an added f projector that was set by agreement with VASP.", "Holding 4f in the core leaves false steps in formation energy from one lanthanide to the next. The energy above the hull mostly cancels these steps. A frozen 4f shell overstates the lanthanides' contraction. In our r²SCAN tests against measured cells, insulators' volumes were typically 2% too large with Pr or Nd and 1 to 2% too small with Dy to Tm, against 0.5% too large with Y, La or Lu.", "r²SCAN puts Cu's and Ag's filled d levels too high, so such a compound's gap is typically 0.6 to 1.1 eV too narrow, and can close.", "Its values with spin–orbit coupling are our DFT code's without it, plus the changes that VASP finds in r²SCAN, since our DFT code can't add it with our PAW files that hold 4f electrons in the core."], "structure": {"cell": {"a": 10.079, "c": 6.232}, "sites": [["Nd", "6c", 0.144, 0.3589, 0], ["Cu", "2a", 0, 0, 0.0827], ["Sn", "2b", "1/3", "2/3", 0.4294], ["S", "2b", "1/3", "2/3", 0.8096], ["S", "6c", 0.0875, 0.568, 0.26], ["S", "6c", 0.1054, 0.2545, 0.5607]], "relaxed_in": "r²SCAN", "before_relaxation": {"source": "a calculated one from the Materials Project", "space_group": "P6_3", "cell": {"a": 10.164, "c": 6.129}, "sites": [["Nd", "6c", 0.1379, 0.3572, 0], ["Cu", "2a", 0, 0, 0.0592], ["Sn", "2b", "1/3", "2/3", 0.4279], ["S", "2b", "1/3", "2/3", 0.8164], ["S", "6c", 0.0877, 0.5717, 0.2555], ["S", "6c", 0.101, 0.2546, 0.5428]]}}, "values": {"formation_energy_eV_per_atom": -1.694, "energy_above_hull_meV_per_atom": 0, "band_gap_eV": 2.03, "gap_is_direct": true, "least_direct_gap_eV": 2.03, "density_g_per_cm3": 5.08, "volume_Å3_per_atom": 22.85, "magnetic_order_without_4f_moments": "none", "formation_energy_with_spin_orbit_eV_per_atom": -1.688, "band_gap_with_spin_orbit_eV": 2.02, "least_direct_gap_with_spin_orbit_eV": 2.02, "dimensions_of_bonding": 3, "is_polar": true, "nearest_neighbours_Å": {"Cu–S": 2.24, "Sn–S": 2.37, "Nd–S": 2.8}, "neighbours": {"Nd": "8 S (7 at 2.80 to 3.15 and 1 at 3.61 Å) and 1 Cu at 3.20 Å [1 more S at 4.09 Å]", "Cu": "3 S at 2.24 Å, 2 Cu at 3.12 Å and 3 Nd at 3.20 Å [CuS₃ trigonal plane]", "Sn": "4 S (1 at 2.37 and 3 at 2.40 Å) [SnS₄ tetrahedron, angles 102 to 116°]", "S1": "1 Sn at 2.37 Å and 3 Nd at 2.96 Å", "S2": "1 Sn at 2.40 Å and 3 Nd (1 at 2.93, 1 at 2.99 and 1 at 3.15 Å)", "S3": "1 Cu at 2.24 Å and 4 Nd (3 at 2.80 to 2.89 and 1 at 3.61 Å)"}, "shortest_distances_of_other_pairs_Å": {"Nd–Sn": 3.81}, "lowest_mixture_of_other_formulas": [{"formula": "Nd2S3", "space_group": "Pnma", "share_of_atoms": 0.417, "formation_energy_eV_per_atom": -2.39, "structure_is_from": "the Materials Project"}, {"formula": "Nd2SnS5", "space_group": "Pbam", "share_of_atoms": 0.333, "formation_energy_eV_per_atom": -1.693, "structure_is_from": "the Materials Project"}, {"formula": "Cu3SnS4", "space_group": "I-42m", "share_of_atoms": 0.222, "formation_energy_eV_per_atom": -0.435, "structure_is_from": "Alexandria"}, {"formula": "SnS", "space_group": "Pnma", "share_of_atoms": 0.028, "formation_energy_eV_per_atom": -0.488, "structure_is_from": "the Materials Project"}], "energy_above_that_mixture_meV_per_atom": -24}, "measured": ["Measured: density 5.267 g/cm³ (hexagonal, calculated from X-ray cell)."], "notes_on_the_results": {"notes": ["Through its 8 S, Nd shares faces with 2 Nd, edges with 4 Nd, 1 Cu and 1 Sn, and corners with 6 Nd, 2 Cu and 2 Sn. Through its 3 S, Cu shares edges with 3 Nd, and corners with 6 Nd. Through its 4 S, Sn shares edges with 3 Nd, and corners with 6 Nd.", "The formation energy is relative to double hcp Nd, fcc Cu, grey Sn and orthorhombic S₈.", "No moments survive from a start with parallel spins.", "The band gap is direct, at a point near k = (0, 0, 0.36). Here k is in the reciprocal axes of the conventional cell.", "In VASP's r²SCAN, the gap with spin–orbit coupling is 2.01 eV, against 2.03 eV without it."]}, "run_times": {"relaxation_and_ground_state": ["The learned potential PET-OMat, first guess at the structure, which DFT may not use (24 atoms): 11 s on 4 vCPUs (Intel Xeon).", "Our DFT code, r²SCAN single point (24 atoms, 36 k-points, spin-polarised): 47 s on 4 vCPUs (AMD EPYC).", "Our DFT code, r²SCAN single point (24 atoms, 96 k-points): 13 s on 16 vCPUs (AMD EPYC).", "Our DFT code, r²SCAN relaxation (24 atoms, 36 k-points, 7 steps): 21 s on 16 vCPUs (AMD EPYC).", "Our DFT code, r²SCAN single point with band energies, 2 runs (24 atoms, 36 k-points): 11 s (bands at 13 k-points) and 21 s (bands at 37 k-points) on 16 vCPUs (AMD EPYC)."]}}